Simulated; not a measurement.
{"formula": "LaYScTe3", "space_group": "P2_1/m", "property": "magnetic ground state among collinear orders", "method": {"name": "r²SCAN+rVV10", "program": "dft", "known_error": "On metals with no moment on V to Ni or in an f shell in our tests, it told rightly whether a magnet has a net moment or is an antiferromagnet in 4 of 7, gave moments to 7 of 18 that have no magnetic order, and made weak magnets' moments several times too large. Its competing phases and elements may have used any of our builds. Put on one zero, their energies agreed within 0.13 meV per atom in nine of ten, but about one magnetic run in fifty ended in another state."}, "notes": ["The moments are spins alone, and a site's is that within a sphere whose radius is about 0.4 of its atom's shortest bond.", "The values with spin–orbit coupling rest on a further run, with no atom moved and the spins started along c. All the others leave it out.", "The polarisation is averaged over about 0.1 eV.", "r²SCAN+rVV10 can give a metal moments that are too large, or that the real one lacks, and can choose the wrong order."], "caution": "Some of these results are doubtful; see the notes after them.", "values": {"magnetic_order": "ferromagnetic", "kind_of_order_is_decided_in_this_method": true, "net_moment_μB_per_formula_unit": 1.37, "magnetisation_T": 0.087, "site_moments_μB": {"La": 0.04, "Y": 0.17, "Sc": 0.58}, "spin_polarisation_at_fermi_level_percent": 47, "with_spin_orbit": {"sizes_of_spin_moments_μB": {"Y": 0.18, "Sc": 0.6}, "net_spin_moment_μB_per_formula_unit": 1.44}, "without_it_on_the_same_k_points": {"sizes_of_spin_moments_μB": {"Y": 0.18, "Sc": 0.6}, "net_spin_moment_μB_per_formula_unit": 1.44}, "list_of_orders": [{"order": "parallel spins", "energy_meV_per_magnetic_atom": 0}, {"order": "spins opposed in none of the Sc–Sc pairs at 3.00 Å, all of the Y–Y pairs at 4.43 Å and all of the Sc–Y pairs at 7.54 Å", "energy_meV_per_magnetic_atom": 9.4}, {"order": "spins opposed in none of the Sc–Sc pairs at 3.00 Å, none of the Y–Y pairs at 4.43 Å and all of the Sc–Y pairs at 7.54 Å", "energy_meV_per_magnetic_atom": 11.1}, {"order": "spins opposed in all of the Sc–Sc pairs at 3.00 Å, all of the Y–Y pairs at 4.43 Å and all of the Sc–Y pairs at 7.54 Å (0.3 μB on Sc)", "energy_meV_per_magnetic_atom": 128}]}, "structure": {"cell": {"a": 8.792, "b": 4.355, "c": 9.965, "beta": 106.26}, "sites": [["La", "2e", 0.1893, 0.25, 0.2377], ["Y", "2e", 0.6774, 0.25, 0.1656], ["Sc", "2e", 0.0912, 0.25, 0.5919], ["Te", "2e", 0.0927, 0.25, 0.8822], ["Te", "2e", 0.57, 0.25, 0.8389], ["Te", "2e", 0.7351, 0.25, 0.4982]], "relaxed_in": "r²SCAN+rVV10", "starting_structure": "a calculated one from the Alexandria database"}, "ground_state": {"method": "r²SCAN+rVV10", "program": "dft", "energy_above_hull_meV_per_atom": 97}, "notes_on_the_results": {"notes": ["By their coarse meshes of k-points, the list's energies can be several meV off.", "This is the lowest state found from ten collinear starts. The list's distances and energies, per Sc, are from rougher runs with fewer k-points, on the structure relaxed from parallel spins. With the full k-points, and relaxed only where that promised a gain, the best other state lies 8.6 meV per Sc higher. The list leaves out further states, from +11.6 up."]}}